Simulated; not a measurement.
{"formula": "PrGa2Al2", "space_group": "I4/mmm", "property": "optical response and colour of a metal", "method": {"name": "r²SCAN", "program": "our DFT code", "known_error": "In our tests on 21 metals, its reflectance near 633 nm missed the measured one by 4 percentage points in the median, but by 19 to 28 in copper, TiN and AuAl₂, and in an earlier test by 38 in VN."}, "notes": ["The spectrum is that of independent particles, without local fields or spin–orbit coupling. The free electrons' damping isn't calculated, but taken as 0.1 eV. The transitions between bands are smeared by 0.1 eV, and their lifetimes, which would smooth peaks and dips, are left out.", "A reflectance is a flat surface's at normal incidence, and the colour is that of its mirror reflection in daylight. They and ε are means over polarisations. The film is free-standing and has that mean ε, and the sunlight is AM1.5G. The sphere is far smaller than the wavelength, and a value for a range is a mean over photon energy. The dip is the lowest clear local minimum from 390 to 750 nm, and its place is only rough.", "The 4f electrons of Pr are held in the core, so every transition from or to them is missing.", "The lowest plasmon is taken as the first energy at which ε₁ rises through zero with an ε₂ under 2, or under 5 if that zero is sharp. The strongest peak of energy loss can lie far higher. Over 8 eV ε₁ often grazes zero, so the plasmon can be many eV wide, and another zero could have counted. Its energy hasn't been tested against measurement.", "The remaining notes are on the crystal's structure and ground state.", "Pr is calculated as trivalent, with its 4f electrons held in the core, so their moment and levels are left out. Its PAW file is pslibrary's, regenerated with an added f projector that was set by agreement with VASP."], "structure": {"cell": {"a": 4.216, "c": 11.159}, "sites": [["Pr", "2a", 0, 0, 0], ["Ga", "4e", 0, 0, 0.3878], ["Al", "4d", 0, 0.5, 0.25]], "relaxed_in": "r²SCAN", "starting_structure": "a calculated one from the Materials Project"}, "values": {"unscreened_plasma_energy_of_free_electrons_eV": 5.52, "least_unscreened_plasma_energy_over_polarisations_eV": 5.01, "polarisation_of_plasmon_and_onset": "along c", "lowest_plasmon_eV": 13.98, "interband_onset_eV": null, "reflectance_percent": {"450 nm": 60, "550 nm": 60, "633 nm": 60, "650 nm": 61}, "permittivity_at_633_nm": {"ε1": -3.5, "ε2": 26}, "dip_in_reflectance": {"wavelength_nm": 390, "reflectance_percent": 57}, "interband_ε2": {"0.5 eV": 44, "0.75 eV": 32, "1 eV": 32, "1.25 eV": 40, "1.5 eV": 32, "2 eV": 26, "3 eV": 18, "5 eV": 7.7}, "plasmonic_quality_−ε1/ε2_at_633_nm": 0.14, "colour_CIELAB": {"L*": 82, "a*": 0, "b*": 1, "C*": 1}, "sunlight_absorbed_by_an_opaque_piece_percent": 36, "daylight_through_a_10_nm_film_percent": 17, "width_of_hyperbolic_range_eV": 0.0, "absorption_of_a_small_sphere_in_water_um2_per_um3": {"400 to 700 nm": 12, "700 to 1350 nm": 3.9}, "mean_interband_ε2_from_800_to_2500_nm": 35}, "ground_state": {"method": "r²SCAN", "program": "our DFT code", "energy_above_hull_meV_per_atom": 1, "magnetic_order_without_4f_moments": "none"}, "notes_on_the_results": {"notes": ["The free electrons' plasma energy is 5.52 eV (5.0 across c and 6.4 along c). The plasmon is given for light polarised along c, where the crystal conducts best. With the transitions between bands, the lowest plasmon lies at 13.98 eV, where that polarisation's ε₁ rises through zero and ε₂, with the free electrons' part, is 0.11.", "Up to 8 eV, the mean ε₂ of the transitions between bands has a local peak of 40 at 1.2 eV. For light polarised along c, the ε₂ of the transitions between bands is already over 1 at 0.3 eV, the lowest energy that is looked at, so no onset is given. A clear window, in which it stays under 1 just above the plasmon, is looked for only where the plasmon lies under 5 eV.", "At 633 nm, depending on the polarisation, it reflects 62% across c and 58% along c, a contrast of 3 points by the unrounded values.", "The absorption of a small sphere of it in water has no strong, clear peak between 0.5 and 5 eV, but rises to 51 μm² per μm³ by 5 eV. The sphere's plasmon needs ε₁ near −3.5 and a small ε₂.", "From 0.95 eV to 1.68 eV, ε₁ is negative for one polarisation and positive for another. But to count as hyperbolic it has to be larger in size than ε₂ in both, and no such range is 0.05 eV wide. Within that stretch it comes nearest at 1.12 eV, where ε is 9.8 + 36i across c and −17 + 45i along c."]}, "run_times": {"this_property": ["Our DFT code, r²SCAN single point with independent-particle optics (5 atoms, 576 k-points, 35 empty bands): 95 s on 4 vCPUs (AMD EPYC)."]}}